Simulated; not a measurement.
{"step": "HMe-amd* → Me-amd* + H*", "abbreviations": {"HMe-amd": "N,N'-dimethylacetamidine, C4H10N2", "Me-amd": "N,N'-dimethylacetamidinate, C4H9N2"}, "face": "MnP-type RhSi(011)", "about": "Part of a network of reactions for the thermal atomic layer deposition of RhSi on itself. The slab was cut from the crystal at rev-vdW-DF2's lattice (a = 5.570, b = 3.107, c = 6.393 Å), and is 7.0 Å thick, with its lowest 50% of atoms held and Si outermost. In rev-vdW-DF2 it had the lowest surface energy of 38 endings of 9 low-index faces that aren't polar, each in its smallest cell, at chemical potentials midway between those of the film's equilibria with its two neighbouring solids. In rev-vdW-DF2's tests of this slab with Cl, CO and an adatom, a finer k-mesh than the energies' moved an energy of adsorption by up to 0.02 eV (1.2%), and more held layers by 0.05 eV (3.8%), where the percentages are of those energies' mean size. The film is taken to be this form of the crystal, though it may grow in another, or be amorphous.", "method": "Plane-wave PAW DFT in our DFT code. rev-vdW-DF2 made the structures and vibrations, from starts that learned potentials proposed, and r²SCAN+rVV10, optB88-vdW and RPBE are single points on those structures. optB88-vdW is close kin to rev-vdW-DF2, so their agreement shows little, and RPBE has no dispersion, so it binds large fragments too weakly. A star marks what is adsorbed. Each fragment is alone in its cell on a clean face, where a film that grows is crowded and rough. Energies are electronic, with no zero-point energy unless they say so. The slab is Rh48Si48, with its lowest 48 atoms held, in a cell of 1.58 nm² by 25 Å, with a dipole correction. Its k-mesh is 2×2 shifted for structures and 2×2 shifted for energies, which are extrapolated from a Gaussian smearing of 0.2 eV. Each energy had a search for lower electronic states. rev-vdW-DF2's also tested for a magnet, and the other methods have spin only where it found one. Wavenumbers are with the slab held still, so by the reduced mass the stretch of a bond to one of its atoms is too low, by up to about half where that atom is much the lighter. Reactants and products are each at their lowest found, and apart, from runs that aren't among those timed here. Free molecules and solids were relaxed in rev-vdW-DF2 too, in cells and meshes of their own, and each method has one cutoff for them and the slab. Atoms count as bonded within 1.22 times the sum of their covalent radii plus 0.1 Å, and hollows of different stacking aren't told apart.", "search": "The learned potential PET-MAD began 18 scans and 40 guesses with the bonds half made, and refined the lowest, which it also tried at 24 other places. Another learned potential climbed from 32 copies of the lowest tops. DFT tried 4 of the lowest paths, and a lower one may exist. Moves between sites and conformers are taken to be faster than the step. One calculator jumped between all these structures, which is the likely cause of any warning on its trajectory's energy.", "known_errors": ["Against 15 barriers of small molecules on Ru, Rh, Ir and NiAl, derived from measurements (three are those of functionals that match molecular beams, one of them RPBE), the mean absolute error was 0.41 eV (46% of the mean size) in rev-vdW-DF2, 0.50 (55%) in r²SCAN+rVV10, 0.35 (39%) in optB88-vdW and 0.16 (18%) in RPBE. On average rev-vdW-DF2 put the 7 from the gas 0.56 eV (77%) too low, the 5 splittings on the surface 0.29 eV (31%) too low and the 3 recombinations 0.28 eV (22%) too high. In rev-vdW-DF2, 29 differences between them of over 0.2 eV (0.87 on average) were 58% off, and 86% had the right sign. So rev-vdW-DF2 missed our pass mark (0.2 eV and 25%, with differences under 50% off and 85% right in sign). RPBE met it. Trends between faces are barely tested. No measured case had a halogen, a precursor or a large ligand, or was on Mo or a silicide.", "A random 162 steps were searched again on PET-MAD alone, about three times as hard and from another seed. In rev-vdW-DF2 its top was over 0.1 eV lower (about 14% of a typical barrier) in 24, and that much higher in 11. Only 10 of the lower ones were converged saddles that lead to the products, and those were at most 0.5 eV lower.", "As a test of the program alone, VASP made r²SCAN+rVV10 single points on the same structures for 1099 steps of smaller fragments without spin. Its barriers differed from our DFT code's by a mean 0.004 eV (0.6% of their mean size), and by at most 0.03."], "outcome": "The top is a saddle that was converged on DFT's forces, with a negative curvature along its mode. DFT relaxations from its two sides gave the structures before and after it. Those could stop at 0.05 eV/Å, so either may be a shelf and no true minimum.", "top_above_the_reactants_eV": {"rev-vdW-DF2": 0.71, "r²SCAN+rVV10": 0.76, "optB88-vdW": 0.75, "RPBE": 0.96, "range": "0.25 eV, 31% of their mean size (0.05 eV without RPBE)"}, "top_above_the_free_molecule_eV": {"rev-vdW-DF2": -1.37, "r²SCAN+rVV10": -1.54, "optB88-vdW": -1.38, "RPBE": -0.09, "range": "1.45 eV, 132% of their mean size (0.17 eV without RPBE)", "signs": "agree"}, "reaction_energy_eV": {"rev-vdW-DF2": -0.14, "r²SCAN+rVV10": -0.19, "optB88-vdW": -0.22, "RPBE": -0.09, "range": "0.13 eV, 81% of their mean size (0.08 eV without RPBE)", "signs": "agree"}, "rates": {"about": "By transition-state theory, at kT/h over the highest in free energy of the top and the two sides, with no tunnelling, diffusion or count of equivalent paths. Where two fragments meet, a constant is per site, and is to be multiplied by both coverages. The adsorbate's atoms vibrate harmonically on a rigid slab, with imaginary modes and those under 50 cm⁻¹ raised to that, which understates the entropy of what is loosely bound.", "°C": [200, 300, 400], "forward": {"rev-vdW-DF2_zero_point_change_to_the_top_eV": -0.19, "rev-vdW-DF2_prefactor_over_the_top_at_300_°C_per_s": "8.7e+11", "log10_rate_constant_per_s": {"rev-vdW-DF2": [6.4, 7.4, 8.1], "r²SCAN+rVV10": [5.8, 6.9, 7.7], "optB88-vdW": [6.0, 7.1, 7.8], "RPBE": [3.7, 5.2, 6.2], "range": [2.7, 2.2, 1.9], "range_without_RPBE": [0.6, 0.5, 0.4]}}, "backward": {"rev-vdW-DF2_zero_point_change_to_the_top_eV": -0.1, "rev-vdW-DF2_prefactor_over_the_top_at_300_°C_per_s": "9.4e+12", "log10_rate_constant_per_s": {"rev-vdW-DF2": [4.9, 6.4, 7.4], "r²SCAN+rVV10": [3.8, 5.5, 6.6], "optB88-vdW": [3.6, 5.3, 6.5], "RPBE": [2.8, 4.6, 5.9], "range": [2.1, 1.8, 1.5], "range_without_RPBE": [1.3, 1.1, 0.9]}}, "from_the_gas": {"about": "Of an ideal gas that is trapped at every collision, and then either leaves or takes this step, on 15 sites a nm².", "collisions_per_site_and_s_at_10_Pa": [8700.0, 7900.0, 7300.0], "log10_chance_per_collision": {"rev-vdW-DF2": [0.0, 0.0, 0.0], "r²SCAN+rVV10": [0.0, 0.0, 0.0], "optB88-vdW": [0.0, 0.0, 0.0], "RPBE": [-3.7, -4.0, -4.2], "range": [3.7, 4.0, 4.2], "range_without_RPBE": [0.0, 0.0, 0.0]}}}, "in_rev-vdW-DF2": {"apart": {"HMe-amd*": "N to 1 Si", "Me-amd*": "N to 1 Si (×2)", "H*": "H to 1 Si"}, "along_the_path": {"before": {"eV_against_the_top_on_the_structures_mesh": -0.7, "parting_N11–H12_Å": 1.04, "bonded": "N to 1 Si"}, "top": {"eV_against_the_top_on_the_structures_mesh": 0.0, "parting_N11–H12_Å": 1.44, "bonded": "N to 1 Si; N to 1 Rh; H to 2 Rh"}, "after": {"eV_against_the_top_on_the_structures_mesh": -0.37, "parting_N11–H12_Å": 2.27, "bonded": "N to 1 Si; N to 1 Rh; H to 2 Rh"}}, "at_the_top": {"bonds_to_the_slab_Å": {"N5–Si(s)": [1.84], "N11–Rh(s)": [2.39], "H12–Rh(s)": [1.89, 1.98]}, "own_bonds_Å": {"C1–N5": 1.47, "N5–C6": 1.35, "C6–C7": 1.5, "C6–N11": 1.33, "N11–C13": 1.46}, "bader_charge_e": -0.39, "bader_charges_e": {"C1": 0.32, "N5": -1.38, "C6": 1.02, "C7": 0.02, "N11": -1.07, "C13": 0.32}, "work_function_eV": {"clean": 4.84, "with_it": 3.82}, "d_band_centre_of_the_bonded_atoms_when_clean_eV": -2.06, "largest_move_of_a_slab_atom_Å": 0.21, "wavenumbers_cm-1": "1037i 43 68 98 125 133 176 192 210 253 263 324 346 411 519 566 590 755 827 902 972 1005 1032 1084 1092 1113 1135 1162 1346 1369 1375 1410 1415 1431 1440 1443 1448 1459 1514 2906 2925 2953 2974 2991 2996 3010 3017 3077", "structure_Å": "C1 0.00 0.00 2.84; H2 0.24 -0.64 3.70; H3 -0.30 1.00 3.19; H4 0.91 0.11 2.24; N5 -1.03 -0.61 1.99; C6 -2.18 -1.04 2.57; C7 -2.33 -0.90 4.06; H8 -1.97 0.08 4.40; H9 -1.72 -1.67 4.58; H10 -3.37 -1.02 4.37; N11 -3.15 -1.57 1.83; H12 -3.71 -0.83 0.74; C13 -4.27 -2.25 2.48; H14 -3.92 -3.04 3.16; H15 -4.92 -1.55 3.04; H16 -4.88 -2.73 1.70; Si(s) -0.64 -0.80 0.21; Rh(s) -2.63 -1.97 -0.46; Rh(s) -4.67 -0.04 -0.68"}}, "notes": ["No barrier was sought between the gas and its adsorbed state."], "run_times": ["a search for a fragment's poses with the learned potential PET-MAD (112 atoms): 822 s on 16 vCPUs (AMD EPYC).", "a search for a step's saddles with the learned potential PET-MAD (112 atoms): 694 s on 16 vCPUs (AMD EPYC).", "rev-vdW-DF2 search for a saddle and its ends in our DFT code, with the learned potential PET-MAD choosing the steps, 2 runs (112 atoms): 512 to 1,085 s each on 16 vCPUs (AMD EPYC).", "rev-vdW-DF2 relaxation of a slab in our DFT code (96 atoms): 34 s on 16 vCPUs (AMD EPYC).", "rev-vdW-DF2 single point on a slab in our DFT code, with a search for lower electronic states, 3 runs (96 to 112 atoms): 30 to 296 s each on 16 vCPUs (AMD EPYC).", "r²SCAN+rVV10 single point on a slab in our DFT code, with a search for lower electronic states, 2 runs (96 to 112 atoms): 138 to 165 s each on 16 vCPUs (AMD EPYC).", "optB88-vdW single point on a slab in our DFT code, with a search for lower electronic states, 2 runs (96 to 112 atoms): 26 to 49 s each on 16 vCPUs (AMD EPYC).", "RPBE single point on a slab in our DFT code, with a search for lower electronic states, 2 runs (96 to 112 atoms): 19 to 29 s each on 16 vCPUs (AMD EPYC).", "searches for saddles and their ends with a learned potential, and not DFT (112 atoms): 20 s on one shared H100.", "rev-vdW-DF2 force constants of an adsorbate by finite differences in our DFT code, 3 runs (112 atoms): 663 to 1,093 s each on 16 vCPUs (AMD EPYC, Intel Xeon)."]}